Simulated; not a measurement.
{"formula": "Sr2Au3GaAl4", "space_group": "P-4m2", "property": "surface energy and work function", "of": {"face": "(1 0 0)", "terminations": ["SrAuGaAl2, with SrAu2Al2 at 2.22 Å beneath it as cut", "SrAu2Al2, with SrAuGaAl2 at 2.22 Å beneath it as cut"]}, "method": {"name": "r²SCAN on a slab", "program": "dft", "known_error": "In our r²SCAN tests, work functions were 0.2 eV too low on average and up to 0.7 (37 faces of 16 crystals), and five elements' mean surface energies within 21% of measurement; compounds' are untested."}, "notes": ["The surface stress is rough: in our test on one face of a metal, it went from 0.8 to 1.9 N/m with the mesh and the thickness.", "The cut breaks 12.6 Sr–Al (3.37 to 3.50 Å), 10.5 Sr–Au (3.41 to 3.46 Å), 6.3 Au–Al (2.61 to 2.64 Å), 4.2 Al–Al (3.14 Å), 4.2 Au–Ga (3.14 Å), 2.1 Ga–Al (2.64 Å) and 2.1 Sr–Ga (3.46 Å) bonds per nm², for the two new faces together.", "The slab's two sides differ, so its energy and stress are their means, and any pair of numbers is in the order of the terminations.", "The slab is bare and stoichiometric. A learned potential (PET-OMat) chose its cut and starting positions, from which r²SCAN relaxed it, with its middle held. A reconstruction may have been missed, and no other thickness was tried.", "The values leave out spin–orbit coupling."], "values": {"mean_surface_energy_J_per_m2": 1.0, "work_function_eV": [3.79, 3.77], "mean_tensile_surface_stress_averaged_over_directions_N_per_m": 1.1, "outer_atoms_move_out_from_slab_middle_A": [{"Sr": 0.07, "Au": -0.14, "Ga": 0.16, "Al": {"least": -0.11, "greatest": 0.02}}, {"Sr": 0.02, "Au": -0.13, "Al": {"least": -0.07, "greatest": 0.18}}]}, "structure": {"cell": {"a": 4.444, "c": 10.707}, "sites": [["Sr", "2g", 0, 0.5, 0.2477], ["Au", "1a", 0, 0, 0], ["Au", "2g", 0, 0.5, 0.6275], ["Ga", "1b", 0.5, 0.5, 0], ["Al", "1c", 0.5, 0.5, 0.5], ["Al", "1d", 0, 0, 0.5], ["Al", "2g", 0, 0.5, 0.8673]], "relaxed_in": "r²SCAN", "starting_structure": "a calculated one from the Alexandria database", "slab": {"atoms": 30, "thickness_A": 13.3, "surface_cell": {"a": 4.44, "b": 10.71, "gamma": 90.0}}}, "ground_state": {"method": "r²SCAN", "program": "dft", "energy_above_hull_meV_per_atom": 7, "magnetic_order": "none"}, "run_times": {"this_property": ["The learned potential PET-OMat, first guess at the structure, which DFT may not use (10 atoms): 7 s on 4 vCPUs (Intel Xeon).", "The learned potential PET-OMat, screening and relaxations of candidate slabs, 3 runs (at most 112 atoms): from 26 s (1 face) to 6.1 min (13 faces) on 16 vCPUs, summing to 7.1 min.", "r²SCAN relaxation in a fixed cell, 4 runs (cell with vacuum): from 17 s (10 atoms, 81 k-points, 4 steps) to 67 s (30 atoms, 36 k-points, 4 steps) on 16 vCPUs, summing to 2.9 min.", "r²SCAN single point, 7 runs: from 15 s (10 atoms, 1,183 k-points) to 1.7 min (10 atoms, 1,080 k-points) on 16 vCPUs, summing to 6.6 min.", "r²SCAN single point (10 atoms, 169 k-points, cell with vacuum): 77 s on 4 vCPUs (Intel Xeon).", "Together these used 4.5 vCPU-hours.", "These runs were for 4 cuts of its faces together."]}}